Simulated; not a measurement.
{"formula": "La2CP", "space_group": "P1", "property": "plasma frequency and Fermi velocity", "method": {"name": "r²SCAN", "program": "The DFT code and BoltzTraP2 26.3.1", "known_error": "In our tests on 28 metals, its plasma frequencies missed the measured ones by 13% in the median and were mostly too high, most of all in the magnets Fe and FeSn, at 1.7 and 2.6 times the measured."}, "notes": ["BoltzTraP2 interpolated the bands from 406 irreducible k-points. The sums over the Fermi surface are at 300 K, without spin–orbit coupling. The plasma frequency is Drude's, unscreened. All electrons are taken to have one mean free path λ, which isn't calculated. Correlations that make electrons heavier are left out."], "structure": {"cell": {"a": 8.904, "b": 8.953, "c": 9.119, "alpha": 90.45, "beta": 90.08, "gamma": 90.12}, "sites": [["La", "1a", 0, 0, 0], ["La", "1a", -0.0015, 0.8946, 0.5736], ["La", "1a", 0.1202, 0.2549, 0.3556], ["La", "1a", 0.1241, 0.6431, 0.2377], ["La", "1a", 0.2152, 0.2565, 0.7226], ["La", "1a", 0.2327, 0.632, 0.8227], ["La", "1a", 0.3609, 0.8892, 0.4821], ["La", "1a", 0.3678, 0.9911, 0.1188], ["La", "1a", 0.4609, 0.5245, 0.4767], ["La", "1a", 0.4922, 0.4099, 0.1062], ["La", "1a", 0.6023, 0.7616, 0.8584], ["La", "1a", 0.6406, 0.1417, 0.7161], ["La", "1a", 0.7242, 0.7685, 0.231], ["La", "1a", 0.7514, 0.1402, 0.3472], ["La", "1a", 0.8679, 0.3784, 0.968], ["La", "1a", 0.8832, 0.5085, 0.5957], ["C", "1a", 0.123, 0.9496, 0.2659], ["C", "1a", 0.1607, 0.6479, 0.5383], ["C", "1a", 0.1684, 0.4954, 0.5107], ["C", "1a", 0.4244, 0.6778, 0.238], ["C", "1a", 0.4448, 0.7043, 0.0919], ["C", "1a", 0.9214, 0.2383, 0.73], ["C", "1a", 0.9239, 0.1931, 0.5861], ["C", "1a", 0.9738, 0.9196, 0.2831], ["P", "1a", 0.1823, 0.3221, 0.0422], ["P", "1a", 0.2981, 0.953, 0.7958], ["P", "1a", 0.4391, 0.2007, 0.4164], ["P", "1a", 0.5392, 0.4453, 0.7849], ["P", "1a", 0.6782, 0.08, 0.0327], ["P", "1a", 0.6774, 0.8325, 0.5467], ["P", "1a", 0.8011, 0.4571, 0.2844], ["P", "1a", 0.9245, 0.6977, 0.9096]], "relaxed_in": "r²SCAN", "starting_structure": "a calculated one from the Materials Project"}, "values": {"plasma_frequency_eV": 1.07, "rms_fermi_velocity_1e5_m_per_s": 1.68, "resistivity_times_mean_free_path_1e-16_ohm_m2": 75.5, "lowest_plasma_frequency_eV": 0.74, "highest_plasma_frequency_eV": 1.34, "resistivity_times_mean_free_path_along_best_axis_1e-16_ohm_m2": 51.2, "resistivity_times_mean_free_path_along_worst_axis_1e-16_ohm_m2": 145}, "ground_state": {"method": "r²SCAN", "program": "dft", "energy_above_hull_meV_per_atom": 8, "magnetic_order": "none"}, "notes_on_the_results": {"notes": ["The plasma frequency is 1.34 eV at 12° from the normal to the bc plane, 1.06 at 13° from the normal to the ac plane and 0.74 at 7° from c, with a root mean square of 1.07. On their own k-mesh, these sums have 0.36 states per eV and atom at the Fermi level.", "The resistivity times λ is 51.2 × 10⁻¹⁶ Ω m² at 14° from the normal to the bc plane, 74.9 at 14° from the normal to the ac plane and 145 at 7° from c, with a harmonic mean of 75.5."]}, "run_times": {"this_property": ["r²SCAN single point with band energies, 5 runs (32 atoms, 72 k-points): from 72 s (bands at 56 k-points) to 4.9 min (bands at 406 k-points) on 16 vCPUs, summing to 17 min.", "BoltzTraP2, band interpolation and Boltzmann transport, 3 runs (32 atoms, 10 bands): from 3 s (56 irreducible k-points) to 3 s (406 irreducible k-points) on 4 vCPUs (AMD EPYC), summing to 9 s.", "Together these used 4.6 vCPU-hours."]}}